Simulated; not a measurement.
{"formula": "Cr4TiTe8", "space_group": "P-3m1", "property": "magnetocrystalline anisotropy and orbital moments", "method": {"name": "r²SCAN with spin–orbit coupling, in the projected form, by second variation, summed by tetrahedra, without the spins' canting", "program": "dft", "known_error": "On 20 ferromagnetic metals in our tests, given their measured structures and orders, it had the measured easy direction for 16 and the anisotropy constant within a factor of two for 10, but another order can reverse its sign. r²SCAN has no unique form for spins that can tilt. On 60 random magnets with small cells, in the DFT code but with smearing, older PAW data and coarser k-meshes, the spin–orbit part in its multicollinear form, which we trust less, differed from the projected form's by a median of 21%, and had the other sign for 6."}, "notes": ["The anisotropy field is 2K/M, the magnetic hardness is √(K/μ₀M²), and the bound on the energy product is for a coercivity as large as that field.", "The anisotropy is for 0 K, and includes the dipolar energy. We haven't tested the orbital moments against measurements.", "An element's sites are numbered as they come in the structure.", "The remaining notes are on the crystal's structure and ground state.", "r²SCAN+rVV10 can give a metal moments that are too large, or that the real one lacks, and can choose the wrong order."], "values": {"anisotropy_constant_MJ_per_m3": 0.67, "anisotropy_energy_meV_per_magnetic_atom": 0.35, "easy_axis": "c", "direction_is_clear_of_the_k_point_error": true, "anisotropy_field_T": 4.1, "magnetic_hardness_parameter": 2.25, "bound_on_the_energy_product_kJ_per_m3": 33, "spin_magnetisation_T": 0.41, "orbital_moments_μB": {"spins along c": {"Cr1": 0.031, "Cr2": 0.029, "Ti": -0.01, "Te1": 0.024, "Te2": 0.017}, "spins along a": {"Cr1": 0.034, "Cr2": 0.019, "Ti": -0.012, "Te1": 0.023, "Te2": 0.012}}}, "structure": {"cell": {"a": 7.975, "c": 5.99}, "sites": [["Cr", "1a", 0, 0, 0], ["Cr", "3e", 0.5, 0, 0], ["Ti", "1b", 0, 0, 0.5], ["Te", "2d", "1/3", "2/3", 0.2437], ["Te", "6i", 0.1679, 0.8321, 0.7526]], "relaxed_in": "r²SCAN+rVV10", "starting_structure": "a calculated one, made by putting other elements into a structure from the Materials Project or the Crystallography Open Database and relaxing it with the learned potential PET-OMat"}, "ground_state": {"method": "r²SCAN+rVV10", "program": "dft", "energy_above_hull_meV_per_atom": 15, "magnetic_order": "ferromagnetic"}, "notes_on_the_results": {"notes": ["Spin–orbit coupling is added to the collinear state by second variation. In r²SCAN the spin moments within atomic spheres are Cr1 3.01, Cr2 3.12, Ti −0.24, Te1 −0.14, Te2 −0.12 μB.", "The easy axis is c. Spins at right angles to it, along a, cost 0.345 meV per magnetic atom more, so K = 0.67 MJ/m³, to within about 0.06 from the k-points and how they are summed.", "In meV per magnetic atom, the energy along a less that along c is made of +0.44 from spin–orbit coupling in second variation with smearing, −0.06 from removing the smearing and −0.03 from the dipolar fields between the atoms (without a sample's shape). Half the change in each element's spin–orbit energy is Cr +0.00, Ti +0.00, Te +0.44. That splits what two elements cause together equally between them, and would add up to the first part if second order were exact.", "Orbital moments are means over a site's atoms, projected on orthogonalised (Löwdin) atomic orbitals, in second variation, and positive where parallel to the atom's spin.", "The dipolar part is summed over the spin density of the run without spin–orbit coupling. It leaves out each atom's field on itself, taking an atom to be all the points that lie nearest to it. With touching spheres as the atoms, it would be −0.033 meV per magnetic atom, in place of −0.034.", "In its projected form, r²SCAN sees the spin density only along the direction that is being tested, so a tilt of the spins away from that direction has no exchange field. Symmetry lets the spins cant when they lie along some of these directions. The projected form leaves out the energy of that canting, which can exceed the whole anisotropy, and reverse its sign.", "The finest k-mesh has 3,888 points. The directions' energies are summed on it by tetrahedra, which have no smearing but converge more slowly with the k-mesh. The density, the spin and orbital moments and the elements' shares have a Gaussian smearing of 0.1 eV. The PAW data and the cutoff, of 528 eV, are the defaults of the DFT code."]}, "run_times": {"this_property": ["r²SCAN single point (13 atoms, 144 k-points, spin-polarised): 46 s on 8 vCPUs (Intel Xeon).", "NumPy and SciPy, dipolar sum over the spin density: 14 s on 8 vCPUs (Intel Xeon).", "r²SCAN single point with force-theorem magnetic anisotropy, continued from the converged state, 2 runs (13 atoms, 144 k-points, spin-polarised): 4.8 min (1,152-point k-mesh for the non-self-consistent bands) and 13 min (3,888-point k-mesh for the non-self-consistent bands) on 8 vCPUs (Intel Xeon).", "Together these used 2.5 vCPU-hours."]}}